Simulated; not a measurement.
{"property": "hyperfine couplings of a paramagnetic defect, as ESR and ENDOR would see them", "host": "diamond", "formula": "C", "defect": "Y on a site of C", "symbol": "Y_C", "charge": 0, "spin_S": "1/2", "method": "Every coupling is calculated by DFT, and not measured, in the plane-wave PAW program VASP 6.6.1 (a patched build), with the tensors as in Szász, Hornos, Marsman and Gali (Phys. Rev. B 88, 075202). Each is under its method's name: the screened hybrid HSE06; DD-PBE0, an unscreened hybrid with a share of 1/ε∞ = 0.173 of exact exchange (with ε∞ from r²SCAN in our DFT code); the meta-GGA r²SCAN; or the GGA PBEsol. With less exact exchange a trapped carrier tends to spread further. The cell has 216 sites, on r²SCAN's lattice from our DFT code, with the Γ point alone, a cutoff of 400 eV and the PAW files C and Y_sv. The starting structure and the spin came from an earlier search over sites, shapes and spins, in r²SCAN and HSE06 in our DFT code. That state was first relaxed more tightly in HSE06 in that program. HSE06 relaxed it at that spin, aiming at forces under 0.05 eV/Å. Each method was then made self-consistent at that one structure and spin, from HSE06's orbitals. The contact term includes VASP's perturbative term for the core's polarisation at C, which VASP finds with a GGA's potential in every method. It leaves out the frozen core's polarisation at Y. The calculation is scalar-relativistic, with no spin–orbit coupling, and so has no g shift and no orbital term. It has no vibrations either. Nuclear spins, moments and abundances are from EasySpin's table, after Stone (IAEA INDC(NDS)-0658 and 0650).", "lab_check": "Couplings of a host's own d metal, or of a guest like it, with spin in its d shell are hardly checked, and may be as poor as those of other transition metals. For transition-metal guests' own nuclei, the method missed its check against 28 measured couplings: HSE06's median error in a coupling's size was 39%, with 8 within 30%. DD-PBE0's was 39%, r²SCAN's 51% and PBEsol's 48%. Even the 16 d³ and d⁵ ions of V to Fe, which have little orbital moment, were all too small in size in HSE06, by 30 to 57%. The 5 d⁷ and d⁸ ions of Co, Ni and Cu, whose orbital term is left out, were all too large, by 15 to 216%. For nuclei other than transition-metal guests' own, the method passed its check against 73 measured couplings of 45 centres: HSE06's median error in a coupling's size was 7%, with 65 within 30%. DD-PBE0's was 7%, r²SCAN's 10% and PBEsol's 19%. HSE06's median error in 16 measured quadrupole couplings' sizes was 8%, and 58 of 71 centres had the point group of their source's model. Signs weren't checked, and many of the measured values were read from abstracts or from others' tables. Another 8 measured centres have no finished calculation.", "known_error": "In tests in HSE06 on a few centres, the largest coupling of the atom with the most spin changed by up to 7% in a cell twice as large (5 centres, in SiC, AlN, Si₃N₄ and HfO₂), by up to 3% with a higher cutoff and finer grids (9 centres), and by under 1% when relaxed further (10). In the first two of those tests, weaker couplings changed by up to 11% and 6%. All of those were at the Γ point. For five more centres in smaller cells of InGaZnO₄, In₂O₃ and ZnO, three of them at a mean-value point, the higher cutoff and finer grids changed none by over 4%. In narrower gaps the spin reaches further, and the errors are larger: for Se⁺ in Si, in PBEsol, 512 sites on a mesh changed the nearest Si's coupling by about 20%, and a weaker one by over a factor of two. Each PAW file was tested on a few small radicals or free ions, against all-electron X2C in PySCF in the same functional, with the coupling's operator by our own code. Each isotope below has VASP's error in a for the worst test with s-like spin, and for the worst with pure p or d spin, whose a comes from polarisation alone, where there was such a test. Those errors are percentages of the all-electron HSE06 value, and a positive one lies on the side away from zero. With p or d spin, much of r²SCAN's and PBEsol's difference from HSE06 in a is this error in the core's treatment, so b and the atoms' spins compare the functionals more fairly. The field gradients weren't tested in that way. Quadrupole couplings of B, Zn, Ga, Ge and In may be somewhat off. Searching 47 defects again, with three times the random moves, found a state that was over 0.1 eV lower at 5 of their 154 stable charges (3%), all in oxides.", "definitions": "Couplings are for H = S·A·I, with the state's whole spin S, and include the sign of the isotope's magnetic moment. The isotropic part a is the contact term. The axial part b is half of the dipolar principal value of largest size, so an axial tensor has a + 2b along its axis and a − b across it. At g = 2, 28.0 MHz splits a line by 1 mT. Vzz is the electric field gradient's principal value of largest size, and η is |Vxx − Vyy|/|Vzz|. In the methods other than HSE06, b and Vzz are from the principal values whose axes lie nearest to HSE06's. An atom's spin is the net spin, in electrons, of all the space that is nearer to it than to any other atom, so a vacancy's is shared among its neighbours. The parts by angular momentum are those within its PAW sphere, which misses much of a diffuse orbital and can take in some of a neighbour's. Places are in Å from the defect's middle. They and the axes are in the Cartesian frame of the primitive cell below. A small v is a vacancy.", "notes": ["Spin lies in the d shell of Y. Except in high-spin d⁵ and octahedral d³, the missing orbital term can change its couplings by up to a factor of three, or even their sign.", "A list of an atom's neighbours stops at twelve, so more can lie within its range of lengths."], "structure_in_HSE06": {"in_words": "One Y lies on a 4-fold site of C, with 12 C at 1.94 to 2.65 Å.", "atoms_as_element_x_y_z_spin": ["Y 0.00 0.00 0.00 0.11", "C -1.23 -1.23 -0.86 0.32", "C 1.23 1.23 -0.86 0.32", "C 1.05 -1.05 1.39 0.00", "C -1.05 1.05 1.39 0.00"]}, "spin_on_all_atoms_by_element": {"HSE06": {"C": 0.89, "Y": 0.11}, "DD-PBE0": {"C": 0.88, "Y": 0.12}, "r²SCAN": {"C": 0.88, "Y": 0.12}, "PBEsol": {"C": 0.87, "Y": 0.13}}, "isotopes": {"⁸⁹Y": {"I": "1/2", "γ/2π_MHz/T": -2.095, "natural_abundance_percent": 100.0, "tests_on_radicals": {"with pure d spin": "none", "with s-like spin": {"all_electron_a_in_HSE06_MHz": -782, "VASP's_error_percent": {"HSE06": 3, "r²SCAN": 4, "PBEsol": 3}}, "VASP's_error_in_b_in_HSE06_percent": 8}}, "¹³C": {"I": "1/2", "γ/2π_MHz/T": 10.708, "natural_abundance_percent": 1.07, "tests_on_radicals": {"with s-like spin": {"all_electron_a_in_HSE06_MHz": 288, "VASP's_error_percent": {"HSE06": 1, "r²SCAN": 9, "PBEsol": 5}}, "with pure p spin": {"all_electron_a_in_HSE06_MHz": 83.2, "VASP's_error_percent": {"HSE06": 5, "r²SCAN": 40, "PBEsol": 19}}, "VASP's_error_in_b_in_HSE06_percent": 3}}}, "about_the_shells": "No symmetry was imposed on the runs. The approximate point group has those of the crystal's operations that keep the nearby atoms within 0.07 Å (0.2 Å in a flexible network, if its bonds match), and the main spins and their couplings within 15%, in HSE06 or on a mesh if one was run. Spins and tensors are averaged over it, since the supercell and its k-point often have less symmetry than the defect. Where they split like nuclei by more than that, the group found is too low. A shell is the nuclei of one element that lie about as far from the defect's middle and whose principal values match within about 5% of the largest, by symmetry or by chance. Its values are their mean, and its place, neighbours and axis are those of one of them. Only the defect's own atoms, those with the most spin and the most strongly coupled are given, and none that lies nearly as close to the defect's image in the next cell. The values are for one frozen structure, whose spin can be gathered on fewer atoms than ESR finds. A real centre that hops or tunnels between like distortions shows their average, and one on another of the host's sites may differ.", "approximate_point_group": "C2v", "shells": [{"nucleus": "⁸⁹Y", "count": 1, "role": "the defect's own", "place_Å": "0.00 0.00 0.00", "from_the_nearest_atom_with_the_most_spin_Å": 1.94, "neighbours": "12 C at 1.94 to 2.65 Å", "spin_on_each_atom": {"HSE06": 0.114, "DD-PBE0": 0.118, "r²SCAN": 0.117, "PBEsol": 0.131}, "spin_in_its_sphere_in_HSE06": {"s": -0.002, "p": 0.128, "d": 0.175, "f": 0.031}, "isotropic_a_MHz": {"HSE06": 10.1, "DD-PBE0": 9.41, "r²SCAN": 1.02, "PBEsol": 5.97}, "axial_b_MHz": {"HSE06": -22.7, "DD-PBE0": -21.7, "r²SCAN": -21.0, "PBEsol": -18.8}, "principal_values_in_HSE06_MHz": [36.1, -35.3, 29.4], "axis_of_b_in_HSE06": "0.71 0.71 0.00"}, {"nucleus": "¹³C", "count": 2, "role": "the one with the most spin in HSE06", "place_Å": "1.23 1.23 -0.86", "neighbours": "3 C at 1.46 to 1.50 Å and 1 Y at 1.94 Å", "spin_on_each_atom": {"HSE06": 0.32, "DD-PBE0": 0.309, "r²SCAN": 0.309, "PBEsol": 0.275}, "spin_in_its_sphere_in_HSE06": {"s": 0.014, "p": 0.221}, "isotropic_a_MHz": {"HSE06": 51.9, "DD-PBE0": 44.5, "r²SCAN": 63.9, "PBEsol": 27.3}, "core's_part_of_a_in_HSE06_MHz": -49.8, "axial_b_MHz": {"HSE06": 41.5, "DD-PBE0": 40.2, "r²SCAN": 41.2, "PBEsol": 35.4}, "principal_values_in_HSE06_MHz": [135, 10.4, 10.4], "axis_of_b_in_HSE06": "-0.56 -0.56 0.62"}, {"nucleus": "¹³C", "count": 4, "place_Å": "-0.91 -2.73 -2.43", "from_the_nearest_atom_with_the_most_spin_Å": 2.19, "neighbours": "4 C at 1.51 to 1.56 Å", "spin_on_each_atom": {"HSE06": 0.023, "DD-PBE0": 0.023, "r²SCAN": 0.023, "PBEsol": 0.023}, "spin_in_its_sphere_in_HSE06": {"s": 0.004, "p": 0.012}, "isotropic_a_MHz": {"HSE06": 27.7, "DD-PBE0": 26.9, "r²SCAN": 28.7, "PBEsol": 24.6}, "core's_part_of_a_in_HSE06_MHz": -2.09, "axial_b_MHz": {"HSE06": 2.8, "DD-PBE0": 2.76, "r²SCAN": 2.84, "PBEsol": 2.58}, "principal_values_in_HSE06_MHz": [33.3, 25.0, 24.8], "axis_of_b_in_HSE06": "0.45 0.62 0.65"}, {"nucleus": "¹³C", "count": 4, "place_Å": "-0.05 -1.85 -1.54", "from_the_nearest_atom_with_the_most_spin_Å": 1.5, "neighbours": "4 C at 1.50 to 1.59 Å and 1 Y at 2.41 Å", "spin_on_each_atom": {"HSE06": -0.002, "DD-PBE0": 0.0, "r²SCAN": -0.002, "PBEsol": 0.005}, "spin_in_its_sphere_in_HSE06": {"s": -0.002, "p": -0.007}, "isotropic_a_MHz": {"HSE06": -13.5, "DD-PBE0": -12.2, "r²SCAN": -12.5, "PBEsol": -8.88}, "core's_part_of_a_in_HSE06_MHz": 1.25, "axial_b_MHz": {"HSE06": 1.14, "DD-PBE0": 1.16, "r²SCAN": 1.22, "PBEsol": 1.25}, "principal_values_in_HSE06_MHz": [-15.4, -14.0, -11.2], "axis_of_b_in_HSE06": "0.27 0.85 0.45"}, {"nucleus": "¹³C", "count": 2, "place_Å": "-2.74 -2.74 -0.60", "from_the_nearest_atom_with_the_most_spin_Å": 2.16, "neighbours": "4 C at 1.50 to 1.56 Å", "spin_on_each_atom": {"HSE06": 0.009, "DD-PBE0": 0.01, "r²SCAN": 0.009, "PBEsol": 0.01}, "spin_in_its_sphere_in_HSE06": {"s": 0.001, "p": 0.004}, "isotropic_a_MHz": {"HSE06": 8.74, "DD-PBE0": 8.51, "r²SCAN": 8.64, "PBEsol": 7.6}, "core's_part_of_a_in_HSE06_MHz": -0.73, "axial_b_MHz": {"HSE06": 1.53, "DD-PBE0": 1.51, "r²SCAN": 1.52, "PBEsol": 1.43}, "principal_values_in_HSE06_MHz": [11.8, 7.26, 7.15], "axis_of_b_in_HSE06": "0.70 0.70 0.17"}, {"nucleus": "¹³C", "count": 4, "place_Å": "0.01 3.59 -3.29", "from_the_nearest_atom_with_the_most_spin_Å": 3.6, "neighbours": "4 C at 1.51 to 1.54 Å", "spin_on_each_atom": {"HSE06": 0.008, "DD-PBE0": 0.008, "r²SCAN": 0.009, "PBEsol": 0.008}, "spin_in_its_sphere_in_HSE06": {"s": 0.001, "p": 0.005}, "isotropic_a_MHz": {"HSE06": 7.34, "DD-PBE0": 7.35, "r²SCAN": 8.25, "PBEsol": 7.42}, "core's_part_of_a_in_HSE06_MHz": -0.91, "axial_b_MHz": {"HSE06": 1.16, "DD-PBE0": 1.16, "r²SCAN": 1.23, "PBEsol": 1.12}, "principal_values_in_HSE06_MHz": [9.66, 6.28, 6.07], "axis_of_b_in_HSE06": "-0.50 0.63 -0.59"}, {"nucleus": "¹³C", "count": 4, "place_Å": "-2.68 0.87 -0.59", "from_the_nearest_atom_with_the_most_spin_Å": 2.57, "neighbours": "4 C at 1.53 to 1.57 Å", "spin_on_each_atom": {"HSE06": 0.005, "DD-PBE0": 0.005, "r²SCAN": 0.006, "PBEsol": 0.005}, "spin_in_its_sphere_in_HSE06": {"s": 0.001, "p": 0.003}, "isotropic_a_MHz": {"HSE06": 7.7, "DD-PBE0": 7.71, "r²SCAN": 8.5, "PBEsol": 8.01}, "core's_part_of_a_in_HSE06_MHz": -0.5, "axial_b_MHz": {"HSE06": 0.88, "DD-PBE0": 0.87, "r²SCAN": 0.91, "PBEsol": 0.81}, "principal_values_in_HSE06_MHz": [9.46, 6.88, 6.75], "axis_of_b_in_HSE06": "0.75 -0.57 -0.33"}, {"nucleus": "¹³C", "count": 2, "place_Å": "3.60 3.60 0.29", "from_the_nearest_atom_with_the_most_spin_Å": 3.55, "neighbours": "4 C at 1.50 to 1.54 Å", "spin_on_each_atom": {"HSE06": 0.006, "DD-PBE0": 0.006, "r²SCAN": 0.007, "PBEsol": 0.007}, "spin_in_its_sphere_in_HSE06": {"s": 0.001, "p": 0.005}, "isotropic_a_MHz": {"HSE06": 5.25, "DD-PBE0": 5.25, "r²SCAN": 5.98, "PBEsol": 5.25}, "core's_part_of_a_in_HSE06_MHz": -0.95, "axial_b_MHz": {"HSE06": 1.09, "DD-PBE0": 1.09, "r²SCAN": 1.17, "PBEsol": 1.07}, "principal_values_in_HSE06_MHz": [7.43, 4.23, 4.08], "axis_of_b_in_HSE06": "0.66 0.66 0.37"}], "agreement_between_methods": {"about": "Each is against HSE06. The overlap is 1 − Σ|s − s′|/Σ(|s| + |s′|) over all atoms, and is 1 where their spins are the same. The counts and the mean are over the shells above that have a principal value of 5 MHz or more in HSE06, and the mean is of the changes' sizes, in the principal value whose axis lies nearest to that of HSE06's largest.", "DD-PBE0": {"overlap_of_the_atoms'_spins": 0.98, "shells_with_the_same_sign_of_a": "8 of 8", "same_strongest_shell": true, "mean_change_in_the_largest_principal_value_percent": 3}, "r²SCAN": {"overlap_of_the_atoms'_spins": 0.98, "shells_with_the_same_sign_of_a": "8 of 8", "same_strongest_shell": true, "mean_change_in_the_largest_principal_value_percent": 10}, "PBEsol": {"overlap_of_the_atoms'_spins": 0.91, "shells_with_the_same_sign_of_a": "8 of 8", "same_strongest_shell": true, "mean_change_in_the_largest_principal_value_percent": 13}}, "host_crystal": {"space_group": "Fd-3m", "primitive_cell_Å": ["0.0000 1.7799 -1.7799", "-1.7799 -1.7799 0.0000", "0.0000 1.7799 1.7799"], "supercell_matrix": [[-3, 0, 3], [-3, 0, -3], [-3, -6, -3]], "nearest_image_Å": 10.7}, "run_times": ["a rough start in PBEsol or PBEsol+U, an HSE06 relaxation, and the couplings in HSE06 and then in the three other methods, in VASP (216 atoms): 1,745 s on 16 vCPUs (Intel Xeon)."]}